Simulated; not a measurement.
{"formula": "Li2VO(SO4)2", "space_group": "I4cm", "property": "a calculation that gave no result", "of": {"calculation": "magnetocrystalline anisotropy", "settings": {"functional": "r2SCAN", "self-consistent": false}}, "method": {"name": "magnetocrystalline anisotropy, for the crystal as relaxed in r²SCAN+U (U = 1 eV on V)", "program": "dft"}, "notes": ["The remaining notes are on the crystal's structure and ground state.", "r²SCAN+U can choose the wrong magnetic order, or give one to a crystal that really has none.", "A U can give moments to a compound with one d electron that really has none, as it does the metal SrVO₃, and VO₂, whose ions really pair."], "structure": {"cell": {"a": 8.809, "c": 8.732}, "sites": [["Li", "8c", 0.1116, 0.6116, 0], ["V", "4a", 0, 0, 0.1669], ["S", "8c", 0.1953, 0.6953, 0.6426], ["O", "4a", 0, 0, 0.3476], ["O", "8c", 0.1104, 0.6104, 0.5274], ["O", "8c", 0.1552, 0.6552, 0.7969], ["O", "16d", 0.1366, 0.1755, 0.6142]], "relaxed_in": "r²SCAN+U (U = 1 eV on V)", "starting_structure": "a calculated one from the Materials Cloud three-dimensional crystals database, as copied in the data set Massive Atomic Diversity"}, "ground_state": {"method": "r²SCAN+U", "program": "dft", "energy_above_hull_meV_per_atom": 1, "magnetic_order": "antiferromagnetic"}, "notes_on_the_results": {"notes": ["The anisotropy is not settled, since the spins' response to spin–orbit coupling could not be solved in second variation. Self-consistent runs, which don't need that response, weren't made."]}, "run_times": {"this_calculation": ["r²SCAN single point with force-theorem magnetic anisotropy, stopped by an error (28 atoms, 3×3×3 k-mesh, spin-polarised): 37 s on 16 vCPUs (AMD EPYC).", "r²SCAN single point (28 atoms, 3×3×3 k-mesh, spin-polarised): 42 s on 4 vCPUs (AMD EPYC).", "pymatgen, Ewald sums of magnetic dipoles: 1 s on 4 vCPUs (AMD EPYC).", "Together these used 13 vCPU-minutes."]}}